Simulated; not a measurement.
{"formula": "CmFe2AsN", "space_group": "Cmcm", "property": "magnetic ground state among collinear orders", "method": {"name": "r²SCAN", "program": "dft", "known_error": "On compounds of Ce, Yb and the actinides in our tests, it told rightly whether a magnet has a net moment or is an antiferromagnet in 29 of 41, and gave moments to 30 of 43 that have no magnetic order."}, "notes": ["The moments are spins alone, and a site's is that within a sphere whose radius is about 0.4 of its atom's shortest bond.", "The values with spin–orbit coupling rest on a further run, with no atom moved and the spins started along c. All the others leave it out.", "Moments that are too large can reverse the polarisation's sign, as they do in iron.", "Nearly all the compounds of Cm from which the hull is built are copies of like elements' compounds, so a missing competing phase is likelier than usual.", "In our tests r²SCAN made most magnetic metals' net moments too large, a few by over half. A weak moment can be several times too large, and even a large one may not be real."], "caution": "Some of these results are doubtful; see the notes after them.", "values": {"magnetic_order": "ferrimagnetic", "kind_of_order_is_decided_in_this_method": false, "net_moment_μB_per_formula_unit": 6.8, "magnetisation_T": 1.09, "site_moments_μB": {"Cm": 6.5, "Fe": [2.48, -2.52], "N": [0.07, -0.2]}, "spin_polarisation_at_fermi_level_percent": -20, "with_spin_orbit": {"sizes_of_spin_moments_μB": {"Cm": 6.32, "Fe": 2.5, "N": {"from": 0.06, "to": 0.2}}, "net_spin_moment_μB_per_formula_unit": 6.63}, "without_it_on_the_same_k_points": {"sizes_of_spin_moments_μB": {"Cm": 6.5, "Fe": 2.5, "N": {"from": 0.07, "to": 0.2}}, "net_spin_moment_μB_per_formula_unit": 6.8}, "list_of_orders": [{"order": "Cm opposed to Fe (spins opposed in none of the Fe–Fe pairs at 2.87 Å, all of the Cm–Fe pairs at 3.24 Å, all at 3.60 Å, none of the Cm–Cm pairs at 3.72 Å, none of the Fe–Fe pairs at 3.87 Å and none of the Cm–Cm pairs at 5.19 Å)", "energy_meV_per_magnetic_atom": -118}, {"order": "the ground state's order (spins opposed in all of the Fe–Fe pairs at 2.87 Å, half of the Cm–Fe pairs at 3.24 Å, half at 3.60 Å, none of the Cm–Cm pairs at 3.72 Å, none of the Fe–Fe pairs at 3.87 Å and none of the Cm–Cm pairs at 5.19 Å)", "energy_meV_per_magnetic_atom": -108}, {"order": "spins opposed in all of the Fe–Fe pairs at 2.87 Å, half of the Cm–Fe pairs at 3.24 Å, half at 3.60 Å, all of the Cm–Cm pairs at 3.72 Å, none of the Fe–Fe pairs at 3.87 Å and all of the Cm–Cm pairs at 5.19 Å", "energy_meV_per_magnetic_atom": -106}, {"order": "spins opposed in none of the Fe–Fe pairs at 2.87 Å, half of the Cm–Fe pairs at 3.24 Å, all at 3.60 Å, all of the Cm–Cm pairs at 3.72 Å, all of the Fe–Fe pairs at 3.87 Å and all of the Cm–Cm pairs at 5.19 Å", "energy_meV_per_magnetic_atom": -81}, {"order": "parallel spins", "energy_meV_per_magnetic_atom": 0}]}, "structure": {"cell": {"a": 3.561, "b": 11.207, "c": 7.261}, "sites": [["Cm", "4c", 0, 0.465, 0.25], ["Fe", "8f", 0, 0.1692, 0.0481], ["As", "4c", 0, 0.7354, 0.25], ["N", "4a", 0, 0, 0]], "relaxed_in": "r²SCAN", "starting_structure": "a calculated one, made by putting other elements into a structure from the Materials Project or the Crystallography Open Database, with its cell estimated from like compounds, by learned potentials and a fit to DFT's volumes"}, "ground_state": {"method": "r²SCAN", "program": "dft", "energy_above_hull_meV_per_atom": 0}, "notes_on_the_results": {"notes": ["By their coarse meshes of k-points, the list's energies can be several meV off.", "The polarisation is averaged over about 0.1 eV, and is negative since it favours the minority spin.", "The magnetic order is undecided, since the lowest states are too close to rank with confidence. One of them has opposed spins and no net moment, and the values are for another. Spins are parallel out to 2.63 Å, and opposed in all of the Fe–Fe pairs at 2.93 Å and in half of the Cm–Fe pairs at 3.18 Å. The pairs that N bridges at over 140° are Fe–N–Fe at 3.86 Å (180°), all parallel; and Cm–N–Cm at 5.15 Å (180°), all parallel.", "This is the lowest state found from 22 collinear starts. The list's distances and energies, per Cm or Fe atom, are from rougher runs with fewer k-points, on the structure relaxed from parallel spins. With the two compared states relaxed and with the full k-points, this state lies 119 meV per Cm or Fe atom below parallel spins. The order that is lowest in the list ends 0.6 meV per Cm or Fe atom above this one. The list leaves out further states, from −62 up.", "By our own fit to the orders' energies, the couplings compete. So a non-collinear order, which this search leaves out, may be lower."]}}